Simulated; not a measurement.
{"formula": "Hf2ZrZnN", "space_group": "Cmcm", "property": "electric field gradients and quadrupole couplings", "method": {"name": "r²SCAN", "program": "dft", "known_error": "In our tests on 74 crystals, 83 quadrupole couplings of various elements lay typically 10% from the measured ones, and within 25% four times in five, though small ones can be far off."}, "notes": ["The gradients are for atoms at rest. Vzz is the tensor's principal value of largest size. A coupling is the size of eQVzz/h, for the isotope's tabulated quadrupole moment Q (Stone, IAEA, INDC(NDS)-0833, 2021).", "Spin–orbit coupling is left out, which can move the gradients at and beside Hf. In our tests it moved some heavy elements' by next to nothing, and Bi's in Bi₂Se₃ by over half."], "caution": "Some of these results are doubtful; see the notes after them.", "values": {"sites": {"Hf": {"Vzz_1e21_V_per_m2": 11.3, "asymmetry": 0.05, "isotope": "177Hf", "quadrupole_coupling_size_MHz": 924, "highest_NQR_line_MHz": 198}, "Zr": {"Vzz_1e21_V_per_m2": 10.4, "asymmetry": 0.05, "isotope": "91Zr", "quadrupole_coupling_size_MHz": 44.3, "highest_NQR_line_MHz": 13.3}, "Zn": {"Vzz_1e21_V_per_m2": 6.24, "asymmetry": 0.55, "isotope": "67Zn", "quadrupole_coupling_size_MHz": 18.4, "highest_NQR_line_MHz": 5.25}, "N": {"Vzz_1e21_V_per_m2": 0.45, "asymmetry": 0.89, "Vzz_axis": "along a", "isotope": "14N", "quadrupole_coupling_size_MHz": 0.221, "highest_NQR_line_MHz": 0.215}}}, "structure": {"cell": {"a": 3.325, "b": 11.238, "c": 8.856}, "sites": [["Hf", "8f", 0, 0.3716, 0.0463], ["Zr", "4c", 0, 0.049, 0.25], ["Zn", "4c", 0, 0.7488, 0.25], ["N", "4a", 0, 0, 0]], "relaxed_in": "r²SCAN", "starting_structure": "a calculated one, made by putting other elements into a structure from the Materials Project or the Crystallography Open Database and relaxing it with the learned potential PET-OMat"}, "ground_state": {"method": "r²SCAN", "program": "dft", "energy_above_hull_meV_per_atom": 3, "magnetic_order": "none"}, "notes_on_the_results": {"notes": ["By Löwdin's projections, N's p orbital along the axis of Vzz holds 1.40 electrons, and the two across it 1.41 each on average. These counts move charge from anions to cations, so they compare only between sites with like neighbours, and to about 0.03 electron. In our tests an imbalance of under 0.2 electron followed the gradient poorly.", "At Hf, Zr and Zn, a coarser mesh of k-points may change the gradient by up to a quarter, or by 0.04 × 10²¹ V/m² where it is small.", "Where the asymmetry is near 1, Vzz's sign and axis say little."]}, "run_times": {"this_property": ["r²SCAN single point with electric field gradients, 2 runs (10 atoms): 22 s (1,176 k-points) and 30 s (2,430 k-points) on 16 vCPUs (AMD EPYC).", "r²SCAN single point (10 atoms, 600 k-points): 59 s on 4 vCPUs (AMD EPYC).", "Together these used 18 vCPU-minutes."]}}